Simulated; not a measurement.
{"formula": "PdPtS2", "space_group": "Pmmm", "property": "refractive index and optical absorption", "method": {"name": "r²SCAN by independent particles, moved to HSE06's gap, without excitons, local fields, phonons or spin–orbit coupling", "program": "dft", "known_error": "In our tests on 54 crystals with direct gaps over 1.2 eV, it missed the refractive index measured below the gap by 3% on average, while Abbe numbers were about a quarter too high, and absorption near the edge was often only half the measured."}, "notes": ["The onsets share the error of HSE06's gap. In our tests on nine compounds of Pd, Pt or Ir without moments, none an oxide, fluoride or chloride, HSE06 missed the measured gap by 0.3 eV on average, either way.", "Coordinates of k are in the reciprocal axes of the conventional cell.", "The remaining notes are on the crystal's structure and ground state.", "The ground state's two gaps alone don't show whether spin–orbit coupling has inverted the bands."], "caution": "Some of these results are doubtful; see the notes after them.", "structure": {"cell": {"a": 3.497, "b": 3.496, "c": 6.142}, "sites": [["Pd", "1a", 0, 0, 0], ["Pt", "1h", 0.5, 0.5, 0.5], ["S", "2s", 0.5, 0, 0.2523]], "relaxed_in": "r²SCAN", "starting_structure": "a calculated one from the Open Quantum Materials Database"}, "values": {"refractive_index_at_long_wavelengths": 3.4, "electronic_permittivity": 11.7, "refractive_index_at_589_nm": 4.01, "refractive_index_at_589_nm_by_polarisation": {"along a": 3.76, "along b": 3.48, "along c": 4.81}, "birefringence_at_long_wavelengths": 0.81, "birefringence_at_589_nm": 1.335, "abbe_number": null, "onset_of_direct_absorption_at_1_per_μm_eV": 1.3, "onset_above_band_gap_eV": 0.31, "onset_of_direct_absorption_at_10_per_μm_eV": 2.06, "direct_absorption_at_589_nm_per_μm": 11, "efficiency_of_an_ideal_solar_cell_0.5_μm_thick_by_direct_absorption_percent": 22.1}, "ground_state": {"method": "r²SCAN", "program": "dft", "energy_above_hull_meV_per_atom": 3, "magnetic_order": "none"}, "notes_on_the_results": {"notes": ["Every transition is moved up by 0.95 eV, which makes the least direct gap 1.20 eV, as in HSE06. The band gap in HSE06 is 0.99 eV, and without phonons nothing is absorbed between the two.", "The transition across r²SCAN's least direct gap, at the zone-boundary point k = (0.5, 0.5, 0), is forbidden or nearly so: its Kane energy 2|p|²/m is under 0.01 eV. The first transition at that point whose mean Kane energy is 1 eV or more lies 1.74 eV higher.", "Some polarisation reaches 1 per μm at 1.24 eV, and at 1.91 eV all of them do, a spread of 0.66 eV. By axis, it is first reached at 1.35 eV along a, 1.91 eV along b and 1.24 eV along c.", "Up to 8 eV, the mean ε₂, smoothed, has peaks of 17 at 3.5 eV and 7.2 at 7.2 eV.", "Light of 589 nm lies above the direct gap, so the index there is the real part of a complex one, which we haven't tested and which can change fast with the wavelength. The mean index rises by 0.1435 from 656 to 486 nm, for an Abbe number of 21.0, which doesn't count, since the crystal absorbs at or near those wavelengths.", "The mean indices, the absorption, its onsets and the efficiency are from n and k averaged over the three principal polarisations, whose permittivities are the eigenvalues of the complex tensor. The electronic permittivity is the mean of those eigenvalues in the static limit, and so needn't be the mean index squared. At 589 nm the three polarisations have indices of 3.48, 3.76 and 4.81, and coefficients 4πk/λ of 1.4, 2.3 and 28 per μm. Where the polarisations differ much, a real film or powder can be far from their mean, depending on its grains' size and orientation.", "Sunlight (AM1.5G) offers 48.8 mA/cm² above the band gap of 0.99 eV, of which a film 500 nm thick on a mirror, with no reflection at its front, absorbs 34.7 by direct transitions. With only the radiative loss of a perfect absorber with that gap, a film's efficiency would be 22.1%. That is as uncertain as the absorption near the edge.", "The shift exceeds the gap that it corrects, so the strength of the absorption near the edge is uncertain. If p, d or f levels of Pt form a band edge, spin–orbit coupling mixes them, which can brighten a weak or forbidden transition, though not one that parity forbids, and can shrink the spread between polarisations.", "Spin–orbit coupling, which is left out, narrows the least direct gap by 0.09 eV, and may move the onsets by as much.", "The remaining notes are on the crystal's structure and ground state.", "In r²SCAN, a gap as narrow as this crystal's is often half the real one, or less."]}, "run_times": {"this_property": ["HSE06 single point with band energies (4 atoms, 216 k-points, bands at 4 k-points): 14 s on 16 vCPUs (AMD EPYC).", "HSE06 single point (4 atoms, 216 k-points): 19 s on 16 vCPUs (AMD EPYC).", "r²SCAN single point with independent-particle optics, 2 runs (4 atoms, 392 k-points): 8 s (1 k-point for the optics, 16 empty bands) and 2.0 min (26 empty bands) on 4 vCPUs (AMD EPYC).", "Together these used 17 vCPU-minutes."]}}